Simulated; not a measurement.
{"series": "Si on the Al site of amorphous Al₂O₃ in a stack of amorphous Al₂O₃ on amorphous SiO₂, by its depth at interface 2, amorphous Al₂O₃ over amorphous SiO₂", "what_changes": "its depth, and with it the local bonds and strain, and the potential of any built-in field, which in a glass is an accident of this small cell", "about": "These values are gathered from the members' own records, and the series may have further members that aren't given here. A pair of members is compared in the methods that have both. The methods disagree on it if two put it in opposite orders, each by more than any stated margin, and it's otherwise too close to tell if one is within that margin. Signs are counted likewise. A percentage is null where the mean size is within the margin. Agreement between methods doesn't show that they're right.", "quantities": [{"quantity": "the level +1/0, in eV over the valence edge of amorphous Al₂O₃", "methods_and_checks": ["Plane-wave PAW DFT, with waves that fade out about a cutoff of 510 eV and end at 561, the one k-point (¼, ¼, ¼) and 0.01 eV of Gaussian smearing. The meta-GGA r²SCAN and the screened hybrid HSE06 each relaxed all the atoms, at a fixed lattice. Each cell is a periodic stack of 200 to 350 atoms or so, and a charge's images are corrected for in a model of layered dielectrics. Each charge has the lowest form that a search found near that site with the charge kept at the defect. Where a level lies outside the stack's gap, one of its charges is only metastable, and may lie several eV over a form that gives its carrier to the bands. A layer's band edges are calculated apart, in the same functional on a k-mesh, and lined up by the potential at its inner atoms. They are the bulk material's, and lack a thin layer's confinement, though a monolayer's are those of the lone sheet. A crystal's have r²SCAN's shift from spin–orbit coupling, which nothing else has, and a glass's lie in the tails of its bands. Against 10 measured levels of dangling bonds at Si and SiC under SiO₂, HSE06 was 0.58 eV off on average (28% of the gap). That failed our check, as it did no better between like cases than predicting no change. On Si its +1/0 levels were on average 0.31 eV too low (28%), and its 0/−1 levels 0.13 eV too high (12%). On SiC those of a C adatom over a second-layer C, which may not be the measured centre, were 2.01 eV too high (62%). Against 46 measured levels of main-group defects in bulk crystals, placed in the middle of such stacks' channels, HSE06 gave a value for 43, and was 0.13 eV off on average (7% of the gap). That missed our marks, but beat predicting no change between like cases. Against 24 measured levels of transition metals placed likewise, HSE06 was 0.18 eV off on average (13% of the gap). That passed our check. Against 9 measured levels in insulators, which are less surely assigned, HSE06 gave a value for 7, and was 0.54 eV off on average (8% of the insulator's calculated gap), mostly too low. That missed our marks, but beat predicting no change between like cases. Against 36 measured valence offsets at insulators, HSE06 was 0.73 eV off on average (36% of their size), mostly too low. That missed our marks, but beat predicting no change between like cases. HSE06's isotropic hyperfine couplings were a median of 22% from 9 measured ones. That missed our marks, but beat predicting no change between like cases."], "members": [{"member": "0.1 Å into the amorphous Al₂O₃ from interface 2, amorphous Al₂O₃ over amorphous SiO₂ (at Al24, which was bonded to four O)", "note": "In HSE06 these two charges are never the lowest together. In HSE06 these atoms have left their sites in the clean stack, by up to 2.4 Å: in charge −1, O228. The energies and levels of such a charge include that rearrangement. In charge −1 the atoms ended in different forms in HSE06 and r²SCAN, so part of their difference is one of structure. A cell of twice the area moves HSE06's energy of charge −1 by -0.36 eV, so the values aren't converged to better than that.", "HSE06": 5.56, "HISS": 6.43, "TASK": 5.1, "r²SCAN": 4.66}, {"member": "1.0 Å into the amorphous Al₂O₃ from interface 2, amorphous Al₂O₃ over amorphous SiO₂ (at Al1, which was bonded to four O)", "note": "In HSE06 these two charges are never the lowest together.", "HSE06": 5.83, "HISS": 6.7, "TASK": 5.69}, {"member": "1.7 Å into the amorphous Al₂O₃ from interface 2, amorphous Al₂O₃ over amorphous SiO₂ (at Al27, which was bonded to four O)", "note": "In HSE06 these two charges are never the lowest together. In HSE06 these atoms have left their sites in the clean stack, by up to 1.6 Å: in charge +1, Al17; in charge −1, Al17 and O123. The energies and levels of such a charge include that rearrangement. In HSE06's charge −1 the stack has rebonded well beyond the defect, and an atom over 5 Å away has moved by over 1 Å. Its energy and levels include that rearrangement. A cell of twice the area moves HSE06's energy of charge +1 by +0.23 eV and −1 by +0.21 eV, so the values aren't converged to better than that. In HSE06 the far atoms' potential fits the model of charge −1 poorly, so its correction is less sure.", "HSE06": 5.22, "HISS": 6.05, "TASK": 4.86, "r²SCAN": 4.3}, {"member": "4.9 Å into the amorphous Al₂O₃ from interface 2, amorphous Al₂O₃ over amorphous SiO₂ (at Al7, which was bonded to five O)", "note": "In HSE06 these two charges are never the lowest together. In HSE06's charge +1, 0 and −1 the stack has rebonded well beyond the defect, and an atom over 5 Å away has moved by over 1 Å. Its energy and levels include that rearrangement. In HSE06's charge +3 the stack's own anions have bonded to each other (O92–O188), which takes two holes. A level that makes such a bond may be the stack's own, and the search reaches it beside only some defects. A cell of twice the area moves HSE06's energy of charge −1 by +0.35 eV, so the values aren't converged to better than that.", "HSE06": 5.18, "HISS": 5.96, "TASK": 4.61, "r²SCAN": 4.3}], "agreement": {"margin": 0.05, "HISS against HSE06": {"on_each_member's_sign": {"agree": 4, "disagree": 0}, "on_each_pair's_order": {"agree": 5, "disagree": 0, "too_close_to_tell": 1}, "mean_difference": 0.838, "mean_absolute_difference_as_percent_of_the_mean_size": 15.4, "mean_absolute_difference_in_changes_between_members_as_percent_of_their_mean_size": 13.5}, "TASK against HSE06": {"on_each_member's_sign": {"agree": 4, "disagree": 0}, "on_each_pair's_order": {"agree": 5, "disagree": 0, "too_close_to_tell": 1}, "mean_difference": -0.382, "mean_absolute_difference_as_percent_of_the_mean_size": 7.0, "mean_absolute_difference_in_changes_between_members_as_percent_of_their_mean_size": 60.7}, "r²SCAN against HSE06": {"on_each_member's_sign": {"agree": 3, "disagree": 0}, "on_each_pair's_order": {"agree": 2, "disagree": 0, "too_close_to_tell": 1}, "mean_difference": -0.9, "mean_absolute_difference_as_percent_of_the_mean_size": 16.9, "mean_absolute_difference_in_changes_between_members_as_percent_of_their_mean_size": 10.5}}}, {"quantity": "the level +1/−1, in eV over the valence edge of amorphous Al₂O₃", "methods_and_checks": ["Plane-wave PAW DFT, with waves that fade out about a cutoff of 510 eV and end at 561, the one k-point (¼, ¼, ¼) and 0.01 eV of Gaussian smearing. The meta-GGA r²SCAN and the screened hybrid HSE06 each relaxed all the atoms, at a fixed lattice. Each cell is a periodic stack of 200 to 350 atoms or so, and a charge's images are corrected for in a model of layered dielectrics. Each charge has the lowest form that a search found near that site with the charge kept at the defect. Where a level lies outside the stack's gap, one of its charges is only metastable, and may lie several eV over a form that gives its carrier to the bands. A layer's band edges are calculated apart, in the same functional on a k-mesh, and lined up by the potential at its inner atoms. They are the bulk material's, and lack a thin layer's confinement, though a monolayer's are those of the lone sheet. A crystal's have r²SCAN's shift from spin–orbit coupling, which nothing else has, and a glass's lie in the tails of its bands. Against 10 measured levels of dangling bonds at Si and SiC under SiO₂, HSE06 was 0.58 eV off on average (28% of the gap). That failed our check, as it did no better between like cases than predicting no change. On Si its +1/0 levels were on average 0.31 eV too low (28%), and its 0/−1 levels 0.13 eV too high (12%). On SiC those of a C adatom over a second-layer C, which may not be the measured centre, were 2.01 eV too high (62%). Against 46 measured levels of main-group defects in bulk crystals, placed in the middle of such stacks' channels, HSE06 gave a value for 43, and was 0.13 eV off on average (7% of the gap). That missed our marks, but beat predicting no change between like cases. Against 24 measured levels of transition metals placed likewise, HSE06 was 0.18 eV off on average (13% of the gap). That passed our check. Against 9 measured levels in insulators, which are less surely assigned, HSE06 gave a value for 7, and was 0.54 eV off on average (8% of the insulator's calculated gap), mostly too low. That missed our marks, but beat predicting no change between like cases. Against 36 measured valence offsets at insulators, HSE06 was 0.73 eV off on average (36% of their size), mostly too low. That missed our marks, but beat predicting no change between like cases. HSE06's isotropic hyperfine couplings were a median of 22% from 9 measured ones. That missed our marks, but beat predicting no change between like cases."], "members": [{"member": "0.1 Å into the amorphous Al₂O₃ from interface 2, amorphous Al₂O₃ over amorphous SiO₂ (at Al24, which was bonded to four O)", "note": "In HSE06 these atoms have left their sites in the clean stack, by up to 2.4 Å: in charge −1, O228. The energies and levels of such a charge include that rearrangement. In charge −1 the atoms ended in different forms in HSE06 and r²SCAN, so part of their difference is one of structure. A cell of twice the area moves HSE06's energy of charge −1 by -0.36 eV, so the values aren't converged to better than that.", "HSE06": 4.44, "HISS": 5.29, "TASK": 4.01, "r²SCAN": 3.59}, {"member": "1.0 Å into the amorphous Al₂O₃ from interface 2, amorphous Al₂O₃ over amorphous SiO₂ (at Al1, which was bonded to four O)", "HSE06": 5.47, "HISS": 6.33, "TASK": 5.23}, {"member": "1.7 Å into the amorphous Al₂O₃ from interface 2, amorphous Al₂O₃ over amorphous SiO₂ (at Al27, which was bonded to four O)", "note": "In HSE06 these atoms have left their sites in the clean stack, by up to 1.6 Å: in charge +1, Al17; in charge −1, Al17 and O123. The energies and levels of such a charge include that rearrangement. In HSE06's charge −1 the stack has rebonded well beyond the defect, and an atom over 5 Å away has moved by over 1 Å. Its energy and levels include that rearrangement. A cell of twice the area moves HSE06's energy of charge +1 by +0.23 eV and −1 by +0.21 eV, so the values aren't converged to better than that. In HSE06 the far atoms' potential fits the model of charge −1 poorly, so its correction is less sure.", "HSE06": 4.41, "HISS": 5.22, "TASK": 3.78, "r²SCAN": 3.59}, {"member": "4.9 Å into the amorphous Al₂O₃ from interface 2, amorphous Al₂O₃ over amorphous SiO₂ (at Al7, which was bonded to five O)", "note": "In HSE06's charge +1, 0 and −1 the stack has rebonded well beyond the defect, and an atom over 5 Å away has moved by over 1 Å. Its energy and levels include that rearrangement. In HSE06's charge +3 the stack's own anions have bonded to each other (O92–O188), which takes two holes. A level that makes such a bond may be the stack's own, and the search reaches it beside only some defects. A cell of twice the area moves HSE06's energy of charge −1 by +0.35 eV, so the values aren't converged to better than that.", "HSE06": 4.78, "HISS": 5.58, "TASK": 4.4, "r²SCAN": 3.99}], "agreement": {"margin": 0.05, "HISS against HSE06": {"on_each_member's_sign": {"agree": 4, "disagree": 0}, "on_each_pair's_order": {"agree": 5, "disagree": 0, "too_close_to_tell": 1}, "mean_difference": 0.83, "mean_absolute_difference_as_percent_of_the_mean_size": 17.4, "mean_absolute_difference_in_changes_between_members_as_percent_of_their_mean_size": 6.3}, "TASK against HSE06": {"on_each_member's_sign": {"agree": 4, "disagree": 0}, "on_each_pair's_order": {"agree": 5, "disagree": 0, "too_close_to_tell": 1}, "mean_difference": -0.42, "mean_absolute_difference_as_percent_of_the_mean_size": 8.8, "mean_absolute_difference_in_changes_between_members_as_percent_of_their_mean_size": 34.7}, "r²SCAN against HSE06": {"on_each_member's_sign": {"agree": 3, "disagree": 0}, "on_each_pair's_order": {"agree": 2, "disagree": 0, "too_close_to_tell": 1}, "mean_difference": -0.82, "mean_absolute_difference_as_percent_of_the_mean_size": 18.0, "mean_absolute_difference_in_changes_between_members_as_percent_of_their_mean_size": 16.2}}}, {"quantity": "the level 0/−1, in eV over the valence edge of amorphous Al₂O₃", "methods_and_checks": ["Plane-wave PAW DFT, with waves that fade out about a cutoff of 510 eV and end at 561, the one k-point (¼, ¼, ¼) and 0.01 eV of Gaussian smearing. The meta-GGA r²SCAN and the screened hybrid HSE06 each relaxed all the atoms, at a fixed lattice. Each cell is a periodic stack of 200 to 350 atoms or so, and a charge's images are corrected for in a model of layered dielectrics. Each charge has the lowest form that a search found near that site with the charge kept at the defect. Where a level lies outside the stack's gap, one of its charges is only metastable, and may lie several eV over a form that gives its carrier to the bands. A layer's band edges are calculated apart, in the same functional on a k-mesh, and lined up by the potential at its inner atoms. They are the bulk material's, and lack a thin layer's confinement, though a monolayer's are those of the lone sheet. A crystal's have r²SCAN's shift from spin–orbit coupling, which nothing else has, and a glass's lie in the tails of its bands. Against 10 measured levels of dangling bonds at Si and SiC under SiO₂, HSE06 was 0.58 eV off on average (28% of the gap). That failed our check, as it did no better between like cases than predicting no change. On Si its +1/0 levels were on average 0.31 eV too low (28%), and its 0/−1 levels 0.13 eV too high (12%). On SiC those of a C adatom over a second-layer C, which may not be the measured centre, were 2.01 eV too high (62%). Against 46 measured levels of main-group defects in bulk crystals, placed in the middle of such stacks' channels, HSE06 gave a value for 43, and was 0.13 eV off on average (7% of the gap). That missed our marks, but beat predicting no change between like cases. Against 24 measured levels of transition metals placed likewise, HSE06 was 0.18 eV off on average (13% of the gap). That passed our check. Against 9 measured levels in insulators, which are less surely assigned, HSE06 gave a value for 7, and was 0.54 eV off on average (8% of the insulator's calculated gap), mostly too low. That missed our marks, but beat predicting no change between like cases. Against 36 measured valence offsets at insulators, HSE06 was 0.73 eV off on average (36% of their size), mostly too low. That missed our marks, but beat predicting no change between like cases. HSE06's isotropic hyperfine couplings were a median of 22% from 9 measured ones. That missed our marks, but beat predicting no change between like cases."], "members": [{"member": "0.1 Å into the amorphous Al₂O₃ from interface 2, amorphous Al₂O₃ over amorphous SiO₂ (at Al24, which was bonded to four O)", "note": "In HSE06 these two charges are never the lowest together. In HSE06 these atoms have left their sites in the clean stack, by up to 2.4 Å: in charge −1, O228. The energies and levels of such a charge include that rearrangement. In charge −1 the atoms ended in different forms in HSE06 and r²SCAN, so part of their difference is one of structure. A cell of twice the area moves HSE06's energy of charge −1 by -0.36 eV, so the values aren't converged to better than that.", "HSE06": 3.31, "HISS": 4.14, "TASK": 2.92, "r²SCAN": 2.51}, {"member": "1.0 Å into the amorphous Al₂O₃ from interface 2, amorphous Al₂O₃ over amorphous SiO₂ (at Al1, which was bonded to four O)", "note": "In HSE06 these two charges are never the lowest together.", "HSE06": 5.11, "HISS": 5.97, "TASK": 4.77}, {"member": "1.7 Å into the amorphous Al₂O₃ from interface 2, amorphous Al₂O₃ over amorphous SiO₂ (at Al27, which was bonded to four O)", "note": "In HSE06 these two charges are never the lowest together. In HSE06 these atoms have left their sites in the clean stack, by up to 1.6 Å: in charge +1, Al17; in charge −1, Al17 and O123. The energies and levels of such a charge include that rearrangement. In HSE06's charge −1 the stack has rebonded well beyond the defect, and an atom over 5 Å away has moved by over 1 Å. Its energy and levels include that rearrangement. A cell of twice the area moves HSE06's energy of charge +1 by +0.23 eV and −1 by +0.21 eV, so the values aren't converged to better than that. In HSE06 the far atoms' potential fits the model of charge −1 poorly, so its correction is less sure.", "HSE06": 3.61, "HISS": 4.38, "TASK": 2.7, "r²SCAN": 2.88}, {"member": "4.9 Å into the amorphous Al₂O₃ from interface 2, amorphous Al₂O₃ over amorphous SiO₂ (at Al7, which was bonded to five O)", "note": "In HSE06 these two charges are never the lowest together. In HSE06's charge +1, 0 and −1 the stack has rebonded well beyond the defect, and an atom over 5 Å away has moved by over 1 Å. Its energy and levels include that rearrangement. In HSE06's charge +3 the stack's own anions have bonded to each other (O92–O188), which takes two holes. A level that makes such a bond may be the stack's own, and the search reaches it beside only some defects. A cell of twice the area moves HSE06's energy of charge −1 by +0.35 eV, so the values aren't converged to better than that.", "HSE06": 4.38, "HISS": 5.2, "TASK": 4.19, "r²SCAN": 3.69}], "agreement": {"margin": 0.05, "HISS against HSE06": {"on_each_member's_sign": {"agree": 4, "disagree": 0}, "on_each_pair's_order": {"agree": 6, "disagree": 0}, "mean_difference": 0.82, "mean_absolute_difference_as_percent_of_the_mean_size": 20.0, "mean_absolute_difference_in_changes_between_members_as_percent_of_their_mean_size": 4.5}, "TASK against HSE06": {"on_each_member's_sign": {"agree": 4, "disagree": 0}, "on_each_pair's_order": {"agree": 5, "disagree": 1}, "mean_difference": -0.458, "mean_absolute_difference_as_percent_of_the_mean_size": 11.2, "mean_absolute_difference_in_changes_between_members_as_percent_of_their_mean_size": 35.8}, "r²SCAN against HSE06": {"on_each_member's_sign": {"agree": 3, "disagree": 0}, "on_each_pair's_order": {"agree": 3, "disagree": 0}, "mean_difference": -0.74, "mean_absolute_difference_as_percent_of_the_mean_size": 19.6, "mean_absolute_difference_in_changes_between_members_as_percent_of_their_mean_size": 10.3}}}, {"quantity": "the formation energy of charge +1, in eV, with atoms exchanged with their elements and the Fermi level at the valence edge of amorphous Al₂O₃", "methods_and_checks": ["Plane-wave PAW DFT, with waves that fade out about a cutoff of 510 eV and end at 561, the one k-point (¼, ¼, ¼) and 0.01 eV of Gaussian smearing. The meta-GGA r²SCAN and the screened hybrid HSE06 each relaxed all the atoms, at a fixed lattice. Each cell is a periodic stack of 200 to 350 atoms or so, and a charge's images are corrected for in a model of layered dielectrics. Each charge has the lowest form that a search found near that site with the charge kept at the defect. Where a level lies outside the stack's gap, one of its charges is only metastable, and may lie several eV over a form that gives its carrier to the bands. A layer's band edges are calculated apart, in the same functional on a k-mesh, and lined up by the potential at its inner atoms. They are the bulk material's, and lack a thin layer's confinement, though a monolayer's are those of the lone sheet. A crystal's have r²SCAN's shift from spin–orbit coupling, which nothing else has, and a glass's lie in the tails of its bands. Against 10 measured levels of dangling bonds at Si and SiC under SiO₂, HSE06 was 0.58 eV off on average (28% of the gap). That failed our check, as it did no better between like cases than predicting no change. On Si its +1/0 levels were on average 0.31 eV too low (28%), and its 0/−1 levels 0.13 eV too high (12%). On SiC those of a C adatom over a second-layer C, which may not be the measured centre, were 2.01 eV too high (62%). Against 46 measured levels of main-group defects in bulk crystals, placed in the middle of such stacks' channels, HSE06 gave a value for 43, and was 0.13 eV off on average (7% of the gap). That missed our marks, but beat predicting no change between like cases. Against 24 measured levels of transition metals placed likewise, HSE06 was 0.18 eV off on average (13% of the gap). That passed our check. Against 9 measured levels in insulators, which are less surely assigned, HSE06 gave a value for 7, and was 0.54 eV off on average (8% of the insulator's calculated gap), mostly too low. That missed our marks, but beat predicting no change between like cases. Against 36 measured valence offsets at insulators, HSE06 was 0.73 eV off on average (36% of their size), mostly too low. That missed our marks, but beat predicting no change between like cases. HSE06's isotropic hyperfine couplings were a median of 22% from 9 measured ones. That missed our marks, but beat predicting no change between like cases."], "members": [{"member": "0.1 Å into the amorphous Al₂O₃ from interface 2, amorphous Al₂O₃ over amorphous SiO₂ (at Al24, which was bonded to four O)", "note": "In HSE06 these atoms have left their sites in the clean stack, by up to 2.4 Å: in charge −1, O228. The energies and levels of such a charge include that rearrangement. In charge −1 the atoms ended in different forms in HSE06 and r²SCAN, so part of their difference is one of structure. A cell of twice the area moves HSE06's energy of charge −1 by -0.36 eV, so the values aren't converged to better than that.", "HSE06": -2.38, "HISS": -2.97, "r²SCAN": -1.45}, {"member": "1.0 Å into the amorphous Al₂O₃ from interface 2, amorphous Al₂O₃ over amorphous SiO₂ (at Al1, which was bonded to four O)", "HSE06": -2.14, "HISS": -2.74, "r²SCAN": -1.19}, {"member": "1.7 Å into the amorphous Al₂O₃ from interface 2, amorphous Al₂O₃ over amorphous SiO₂ (at Al27, which was bonded to four O)", "note": "In HSE06 these atoms have left their sites in the clean stack, by up to 1.6 Å: in charge +1, Al17; in charge −1, Al17 and O123. The energies and levels of such a charge include that rearrangement. In HSE06's charge −1 the stack has rebonded well beyond the defect, and an atom over 5 Å away has moved by over 1 Å. Its energy and levels include that rearrangement. A cell of twice the area moves HSE06's energy of charge +1 by +0.23 eV and −1 by +0.21 eV, so the values aren't converged to better than that. In HSE06 the far atoms' potential fits the model of charge −1 poorly, so its correction is less sure.", "HSE06": -2.14, "HISS": -2.69, "r²SCAN": -1.17}, {"member": "4.9 Å into the amorphous Al₂O₃ from interface 2, amorphous Al₂O₃ over amorphous SiO₂ (at Al7, which was bonded to five O)", "note": "In HSE06's charge +1, 0 and −1 the stack has rebonded well beyond the defect, and an atom over 5 Å away has moved by over 1 Å. Its energy and levels include that rearrangement. In HSE06's charge +3 the stack's own anions have bonded to each other (O92–O188), which takes two holes. A level that makes such a bond may be the stack's own, and the search reaches it beside only some defects. A cell of twice the area moves HSE06's energy of charge −1 by +0.35 eV, so the values aren't converged to better than that.", "HSE06": -1.63, "HISS": -2.15, "r²SCAN": -0.65}], "agreement": {"margin": 0.05, "all methods": {"on_each_member's_sign": {"agree": 4, "disagree": 0}, "on_each_pair's_order": {"agree": 5, "disagree": 0, "too_close_to_tell": 1}}, "HISS against HSE06": {"on_each_member's_sign": {"agree": 4, "disagree": 0}, "on_each_pair's_order": {"agree": 5, "disagree": 0, "too_close_to_tell": 1}, "mean_difference": -0.565, "mean_absolute_difference_as_percent_of_the_mean_size": 27.3, "mean_absolute_difference_in_changes_between_members_as_percent_of_their_mean_size": 12.4}, "r²SCAN against HSE06": {"on_each_member's_sign": {"agree": 4, "disagree": 0}, "on_each_pair's_order": {"agree": 5, "disagree": 0, "too_close_to_tell": 1}, "mean_difference": 0.958, "mean_absolute_difference_as_percent_of_the_mean_size": 46.2, "mean_absolute_difference_in_changes_between_members_as_percent_of_their_mean_size": 7.6}}}, {"quantity": "the formation energy of charge 0, in eV, with atoms exchanged with their elements", "methods_and_checks": ["Plane-wave PAW DFT, with waves that fade out about a cutoff of 510 eV and end at 561, the one k-point (¼, ¼, ¼) and 0.01 eV of Gaussian smearing. The meta-GGA r²SCAN and the screened hybrid HSE06 each relaxed all the atoms, at a fixed lattice. Each cell is a periodic stack of 200 to 350 atoms or so, and a charge's images are corrected for in a model of layered dielectrics. Each charge has the lowest form that a search found near that site with the charge kept at the defect. Where a level lies outside the stack's gap, one of its charges is only metastable, and may lie several eV over a form that gives its carrier to the bands. A layer's band edges are calculated apart, in the same functional on a k-mesh, and lined up by the potential at its inner atoms. They are the bulk material's, and lack a thin layer's confinement, though a monolayer's are those of the lone sheet. A crystal's have r²SCAN's shift from spin–orbit coupling, which nothing else has, and a glass's lie in the tails of its bands. Against 10 measured levels of dangling bonds at Si and SiC under SiO₂, HSE06 was 0.58 eV off on average (28% of the gap). That failed our check, as it did no better between like cases than predicting no change. On Si its +1/0 levels were on average 0.31 eV too low (28%), and its 0/−1 levels 0.13 eV too high (12%). On SiC those of a C adatom over a second-layer C, which may not be the measured centre, were 2.01 eV too high (62%). Against 46 measured levels of main-group defects in bulk crystals, placed in the middle of such stacks' channels, HSE06 gave a value for 43, and was 0.13 eV off on average (7% of the gap). That missed our marks, but beat predicting no change between like cases. Against 24 measured levels of transition metals placed likewise, HSE06 was 0.18 eV off on average (13% of the gap). That passed our check. Against 9 measured levels in insulators, which are less surely assigned, HSE06 gave a value for 7, and was 0.54 eV off on average (8% of the insulator's calculated gap), mostly too low. That missed our marks, but beat predicting no change between like cases. Against 36 measured valence offsets at insulators, HSE06 was 0.73 eV off on average (36% of their size), mostly too low. That missed our marks, but beat predicting no change between like cases. HSE06's isotropic hyperfine couplings were a median of 22% from 9 measured ones. That missed our marks, but beat predicting no change between like cases."], "members": [{"member": "0.1 Å into the amorphous Al₂O₃ from interface 2, amorphous Al₂O₃ over amorphous SiO₂ (at Al24, which was bonded to four O)", "note": "In HSE06 these atoms have left their sites in the clean stack, by up to 2.4 Å: in charge −1, O228. The energies and levels of such a charge include that rearrangement. In charge −1 the atoms ended in different forms in HSE06 and r²SCAN, so part of their difference is one of structure. A cell of twice the area moves HSE06's energy of charge −1 by -0.36 eV, so the values aren't converged to better than that.", "HSE06": 3.18, "HISS": 3.46, "r²SCAN": 3.22}, {"member": "1.0 Å into the amorphous Al₂O₃ from interface 2, amorphous Al₂O₃ over amorphous SiO₂ (at Al1, which was bonded to four O)", "HSE06": 3.7, "HISS": 3.97}, {"member": "1.7 Å into the amorphous Al₂O₃ from interface 2, amorphous Al₂O₃ over amorphous SiO₂ (at Al27, which was bonded to four O)", "note": "In HSE06 these atoms have left their sites in the clean stack, by up to 1.6 Å: in charge +1, Al17; in charge −1, Al17 and O123. The energies and levels of such a charge include that rearrangement. In HSE06's charge −1 the stack has rebonded well beyond the defect, and an atom over 5 Å away has moved by over 1 Å. Its energy and levels include that rearrangement. A cell of twice the area moves HSE06's energy of charge +1 by +0.23 eV and −1 by +0.21 eV, so the values aren't converged to better than that. In HSE06 the far atoms' potential fits the model of charge −1 poorly, so its correction is less sure.", "HSE06": 3.07, "HISS": 3.36, "r²SCAN": 3.13}, {"member": "4.9 Å into the amorphous Al₂O₃ from interface 2, amorphous Al₂O₃ over amorphous SiO₂ (at Al7, which was bonded to five O)", "note": "In HSE06's charge +1, 0 and −1 the stack has rebonded well beyond the defect, and an atom over 5 Å away has moved by over 1 Å. Its energy and levels include that rearrangement. In HSE06's charge +3 the stack's own anions have bonded to each other (O92–O188), which takes two holes. A level that makes such a bond may be the stack's own, and the search reaches it beside only some defects. A cell of twice the area moves HSE06's energy of charge −1 by +0.35 eV, so the values aren't converged to better than that.", "HSE06": 3.55, "HISS": 3.81, "r²SCAN": 3.65}], "agreement": {"margin": 0.05, "all methods": {"on_each_member's_sign": {"agree": 4, "disagree": 0}, "on_each_pair's_order": {"agree": 6, "disagree": 0}}, "HISS against HSE06": {"on_each_member's_sign": {"agree": 4, "disagree": 0}, "on_each_pair's_order": {"agree": 6, "disagree": 0}, "mean_difference": 0.275, "mean_absolute_difference_as_percent_of_the_mean_size": 8.1, "mean_absolute_difference_in_changes_between_members_as_percent_of_their_mean_size": 4.4}, "r²SCAN against HSE06": {"on_each_member's_sign": {"agree": 3, "disagree": 0}, "on_each_pair's_order": {"agree": 3, "disagree": 0}, "mean_difference": 0.0667, "mean_absolute_difference_as_percent_of_the_mean_size": 2.0, "mean_absolute_difference_in_changes_between_members_as_percent_of_their_mean_size": 12.5}}}, {"quantity": "the formation energy of charge −1, in eV, with atoms exchanged with their elements and the Fermi level at the valence edge of amorphous Al₂O₃", "methods_and_checks": ["Plane-wave PAW DFT, with waves that fade out about a cutoff of 510 eV and end at 561, the one k-point (¼, ¼, ¼) and 0.01 eV of Gaussian smearing. The meta-GGA r²SCAN and the screened hybrid HSE06 each relaxed all the atoms, at a fixed lattice. Each cell is a periodic stack of 200 to 350 atoms or so, and a charge's images are corrected for in a model of layered dielectrics. Each charge has the lowest form that a search found near that site with the charge kept at the defect. Where a level lies outside the stack's gap, one of its charges is only metastable, and may lie several eV over a form that gives its carrier to the bands. A layer's band edges are calculated apart, in the same functional on a k-mesh, and lined up by the potential at its inner atoms. They are the bulk material's, and lack a thin layer's confinement, though a monolayer's are those of the lone sheet. A crystal's have r²SCAN's shift from spin–orbit coupling, which nothing else has, and a glass's lie in the tails of its bands. Against 10 measured levels of dangling bonds at Si and SiC under SiO₂, HSE06 was 0.58 eV off on average (28% of the gap). That failed our check, as it did no better between like cases than predicting no change. On Si its +1/0 levels were on average 0.31 eV too low (28%), and its 0/−1 levels 0.13 eV too high (12%). On SiC those of a C adatom over a second-layer C, which may not be the measured centre, were 2.01 eV too high (62%). Against 46 measured levels of main-group defects in bulk crystals, placed in the middle of such stacks' channels, HSE06 gave a value for 43, and was 0.13 eV off on average (7% of the gap). That missed our marks, but beat predicting no change between like cases. Against 24 measured levels of transition metals placed likewise, HSE06 was 0.18 eV off on average (13% of the gap). That passed our check. Against 9 measured levels in insulators, which are less surely assigned, HSE06 gave a value for 7, and was 0.54 eV off on average (8% of the insulator's calculated gap), mostly too low. That missed our marks, but beat predicting no change between like cases. Against 36 measured valence offsets at insulators, HSE06 was 0.73 eV off on average (36% of their size), mostly too low. That missed our marks, but beat predicting no change between like cases. HSE06's isotropic hyperfine couplings were a median of 22% from 9 measured ones. That missed our marks, but beat predicting no change between like cases."], "members": [{"member": "0.1 Å into the amorphous Al₂O₃ from interface 2, amorphous Al₂O₃ over amorphous SiO₂ (at Al24, which was bonded to four O)", "note": "In HSE06 these atoms have left their sites in the clean stack, by up to 2.4 Å: in charge −1, O228. The energies and levels of such a charge include that rearrangement. In charge −1 the atoms ended in different forms in HSE06 and r²SCAN, so part of their difference is one of structure. A cell of twice the area moves HSE06's energy of charge −1 by -0.36 eV, so the values aren't converged to better than that.", "HSE06": 6.49, "HISS": 7.6, "r²SCAN": 5.72}, {"member": "1.0 Å into the amorphous Al₂O₃ from interface 2, amorphous Al₂O₃ over amorphous SiO₂ (at Al1, which was bonded to four O)", "HSE06": 8.81, "HISS": 9.93}, {"member": "1.7 Å into the amorphous Al₂O₃ from interface 2, amorphous Al₂O₃ over amorphous SiO₂ (at Al27, which was bonded to four O)", "note": "In HSE06 these atoms have left their sites in the clean stack, by up to 1.6 Å: in charge +1, Al17; in charge −1, Al17 and O123. The energies and levels of such a charge include that rearrangement. In HSE06's charge −1 the stack has rebonded well beyond the defect, and an atom over 5 Å away has moved by over 1 Å. Its energy and levels include that rearrangement. A cell of twice the area moves HSE06's energy of charge +1 by +0.23 eV and −1 by +0.21 eV, so the values aren't converged to better than that. In HSE06 the far atoms' potential fits the model of charge −1 poorly, so its correction is less sure.", "HSE06": 6.68, "HISS": 7.74, "r²SCAN": 6.01}, {"member": "4.9 Å into the amorphous Al₂O₃ from interface 2, amorphous Al₂O₃ over amorphous SiO₂ (at Al7, which was bonded to five O)", "note": "In HSE06's charge +1, 0 and −1 the stack has rebonded well beyond the defect, and an atom over 5 Å away has moved by over 1 Å. Its energy and levels include that rearrangement. In HSE06's charge +3 the stack's own anions have bonded to each other (O92–O188), which takes two holes. A level that makes such a bond may be the stack's own, and the search reaches it beside only some defects. A cell of twice the area moves HSE06's energy of charge −1 by +0.35 eV, so the values aren't converged to better than that.", "HSE06": 7.93, "HISS": 9.01, "r²SCAN": 7.34}], "agreement": {"margin": 0.05, "all methods": {"on_each_member's_sign": {"agree": 4, "disagree": 0}, "on_each_pair's_order": {"agree": 6, "disagree": 0}}, "HISS against HSE06": {"on_each_member's_sign": {"agree": 4, "disagree": 0}, "on_each_pair's_order": {"agree": 6, "disagree": 0}, "mean_difference": 1.09, "mean_absolute_difference_as_percent_of_the_mean_size": 14.6, "mean_absolute_difference_in_changes_between_members_as_percent_of_their_mean_size": 2.6}, "r²SCAN against HSE06": {"on_each_member's_sign": {"agree": 3, "disagree": 0}, "on_each_pair's_order": {"agree": 3, "disagree": 0}, "mean_difference": -0.677, "mean_absolute_difference_as_percent_of_the_mean_size": 9.6, "mean_absolute_difference_in_changes_between_members_as_percent_of_their_mean_size": 12.5}}}]}